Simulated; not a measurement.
{"material": "amorphous Ta₆₈Al₂₅Zr₇ oxide", "family": "optical oxide films and glasses", "design": {"base": "Ta", "second": "Zr", "second_percent": 7, "third": "Al", "third_percent": 25, "fourth": null, "fourth_percent": 0}, "nominal_atomic_percent": {"Al": 7.78, "O": 68.9, "Ta": 21.15, "Zr": 2.18}, "method": "One cell of this glass, which learned potentials quenched from the melt and DFT then relaxed. One cell's values scatter about the glass's. Springs kept the hot anions from pairing. So fast a quench leaves more disorder than a real glass has, and the composition may really crystallise or unmix. VASP then calculated the cells in r²SCAN+rVV10 at one k-point, without spin. A cell counts as relaxed if no force is over 0.15 eV/Å. A learned potential proposes how the ions follow a strain or a field, and directions in which it slides are pinned. That can leave one cell's modulus a fifth too high. The moduli are Voigt's averages, an upper bound. Neighbours are counted within 1.32 times the cation's usual distance to its three nearest anions, and their means are over the cations. The mean bond length averages each kind of bond's median. The formation energy is from the elements' crystals and molecules, whose runs had their own cutoff and k-meshes, with no correction. The electrons' responses are plain r²SCAN's. The spectrum is of independent electrons on a finer mesh, with the empty bands raised by HSE06's shift. Tauc's line is fitted where α is 30,000 to 200,000 per cm, and no gap is given where it ends well below the cells' lowest transitions. The index is at 633 nm, from ε∞ in a finite field, with that spectrum's dispersion.", "check_against_measurements": {"summary": "Against measurements on dense films and bulk glasses of oxides and oxynitrides, this method's mean error, and its root-mean-square error in a change, were: density 1% low and 5% (45 cases); Young's modulus 18% low and 21% (29 cases); index 1% high and 3% (34 cases); dielectric constant κ 3% low and 37% (76 cases); Tauc gap 13% low and 23% (31 cases, and 1 with no value). Over amorphous materials of all sorts, they were 1% high and 2% for 50 bond lengths, and 1% high and 13% for 53 coordination numbers. No formation energy or thermal conductivity was compared.", "properties": {"density": {"bar": "met", "least_change_taken_as_resolved": "12%"}, "Young's modulus": {"bar": "missed, with an error in a change of 21% (23% among films), against a bar of 11% and 64% for predicting no change", "least_change_taken_as_resolved": "26%"}, "refractive index": {"bar": "missed, with an error in a change of 4.1% among films, against a bar of 3.5% and 19% for predicting no change", "least_change_taken_as_resolved": "7%"}, "dielectric constant κ": {"bar": "missed, with an error in a change of 37% (45% among films), against a bar of 15% and 90% for predicting no change", "least_change_taken_as_resolved": "57%"}, "Tauc gap": {"bar": "missed, with an error in a change of 23%, against a bar of 9% and 39% for predicting no change", "least_change_taken_as_resolved": "26%"}, "mean bond length": {"bar": "missed, with an error in a change of 2.7% among films, against a bar of 2% and 22% for predicting no change", "least_change_taken_as_resolved": "4%"}, "mean coordination number": {"bar": "missed, with an error in a change of 13% (15% among films), against a bar of 10% and 69% for predicting no change", "least_change_taken_as_resolved": "17%"}}}, "atoms_in_the_cell": {"Al": 8, "O": 71, "Ta": 22, "Zr": 2}, "density_g_per_cm3": 6.542, "youngs_modulus_gpa": 89.089, "mean_coordination": 5.344, "mean_bond_length_angstrom": 1.937, "formation_energy_ev_per_atom": -3.109, "bulk_modulus_gpa": 60.329, "shear_modulus_gpa": 35.525, "failures": [], "structure_from_the_learned_potential": {"cubic_cell_side_angstrom": 11.229, "positions_angstrom": {"Al": [[4.08, 4.833, 2.275], [2.023, 6.851, 0.6], [7.062, 9.031, 4.561], [9.773, 1.102, 4.743], [7.76, 6.358, 1.395], [5.451, 11.147, 3.731], [7.26, 5.063, 9.803], [2.234, 9.559, 0.403]], "O": [[7.734, 3.689, 7.044], [7.387, 6.411, 8.608], [3.97, 0.769, 8.662], [9.959, 4.152, 1.554], [0.88, 8.422, 0.364], [3.667, 5.91, 0.943], [5.126, 5.37, 5.384], [1.151, 2.14, 2.903], [8.919, 0.461, 8.641], [2.479, 0.349, 4.408], [1.394, 6.59, 7.636], [2.918, 10.218, 6.801], [5.29, 7.415, 10.09], [1.357, 9.443, 3.733], [10.46, 2.243, 8.509], [1.072, 0.713, 9.806], [2.026, 10.91, 1.456], [5.02, 1.568, 10.628], [1.264, 3.964, 8.427], [9.077, 9.609, 1.508], [10.348, 4.309, 6.785], [7.776, 8.701, 10.628], [7.937, 5.855, 5.722], [8.891, 2.129, 10.667], [6.837, 10.243, 5.804], [3.132, 10.2, 10.222], [7.378, 2.662, 1.512], [4.99, 3.005, 6.886], [10.714, 1.255, 0.801], [10.693, 11.002, 3.677], [5.689, 1.236, 4.814], [5.943, 10.062, 9.08], [2.099, 6.232, 10.189], [9.686, 10.769, 5.899], [9.861, 6.983, 7.085], [5.237, 9.426, 0.492], [9.273, 1.831, 3.19], [2.757, 4.439, 3.354], [3.225, 8.189, 0.958], [8.295, 1.468, 5.76], [11.136, 4.804, 3.925], [0.277, 8.766, 6.001], [5.534, 5.74, 2.689], [10.183, 10.319, 10.368], [1.034, 9.541, 8.452], [1.857, 3.653, 5.911], [3.19, 7.767, 5.421], [6.844, 3.7, 4.409], [6.135, 7.556, 4.745], [6.697, 7.791, 1.627], [8.205, 9.19, 7.859], [6.817, 5.623, 0.149], [9.425, 6.789, 0.956], [3.724, 3.805, 9.229], [5.674, 8.099, 7.375], [3.955, 6.051, 7.678], [6.753, 0.105, 0.337], [11.093, 2.183, 5.287], [4.418, 9.839, 4.236], [8.268, 5.809, 2.989], [6.773, 10.079, 3.076], [6.463, 3.467, 9.462], [0.86, 5.973, 1.563], [8.845, 4.538, 9.158], [4.947, 0.723, 2.266], [4.598, 3.368, 1.515], [10.485, 7.632, 9.443], [10.743, 7.552, 3.385], [8.761, 8.709, 4.497], [1.451, 1.2, 7.319], [6.739, 1.341, 7.72]], "Ta": [[10.501, 5.903, 2.463], [7.293, 9.683, 1.157], [9.318, 2.442, 1.455], [5.008, 7.346, 0.631], [6.741, 5.607, 4.25], [4.701, 6.982, 6.202], [0.41, 2.853, 7.094], [8.135, 10.969, 6.976], [4.899, 2.524, 8.67], [1.267, 0.257, 3.034], [5.696, 1.98, 1.164], [1.307, 3.6, 4.147], [0.149, 7.911, 7.809], [4.983, 10.819, 10.381], [8.901, 5.361, 7.273], [10.549, 9.14, 4.452], [6.585, 2.484, 5.839], [2.504, 5.325, 8.675], [2.786, 9.638, 5.045], [10.445, 0.874, 10.127], [6.921, 8.269, 8.836], [2.162, 11.1, 8.412]], "Zr": [[10.104, 8.503, 11.161], [8.286, 2.492, 8.688]]}}, "structure_relaxed_by_dft": {"cubic_cell_side_angstrom": 11.187, "positions_angstrom": {"Al": [[4.049, 4.839, 2.274], [2.038, 6.817, 0.595], [7.028, 9.031, 4.55], [9.736, 1.108, 4.783], [7.772, 6.322, 1.381], [5.374, 11.096, 3.663], [7.249, 5.025, 9.77], [2.254, 9.503, 0.42]], "O": [[7.67, 3.709, 7.016], [7.379, 6.364, 8.568], [3.984, 0.719, 8.638], [9.954, 4.121, 1.576], [0.907, 8.369, 0.331], [3.631, 5.857, 0.905], [5.046, 5.371, 5.268], [1.138, 2.202, 2.859], [8.839, 0.441, 8.68], [2.377, 0.367, 4.359], [1.37, 6.529, 7.546], [2.873, 10.189, 6.753], [5.321, 7.369, 10.097], [1.293, 9.425, 3.61], [10.419, 2.181, 8.488], [1.087, 0.69, 9.811], [2.029, 10.894, 1.408], [5.01, 1.579, 10.571], [1.21, 3.952, 8.48], [9.098, 9.548, 1.522], [10.291, 4.273, 6.776], [7.777, 8.671, 10.589], [7.845, 5.867, 5.707], [8.891, 2.145, 10.651], [6.796, 10.203, 5.826], [3.142, 10.106, 10.181], [7.346, 2.657, 1.528], [4.959, 2.988, 6.804], [10.657, 1.17, 0.874], [10.608, 11.004, 3.678], [5.729, 1.224, 4.722], [5.95, 10.027, 9.048], [2.127, 6.255, 10.119], [9.66, 10.731, 5.923], [9.819, 6.98, 6.948], [5.252, 9.378, 0.513], [9.208, 1.845, 3.243], [2.761, 4.463, 3.388], [3.238, 8.152, 1.026], [8.289, 1.487, 5.836], [11.111, 4.805, 3.967], [0.357, 8.783, 5.945], [5.48, 5.837, 2.595], [10.166, 10.242, 10.309], [1.027, 9.471, 8.436], [1.872, 3.667, 5.963], [3.123, 7.745, 5.364], [6.809, 3.721, 4.37], [6.089, 7.561, 4.707], [6.741, 7.767, 1.629], [8.199, 9.12, 7.848], [6.828, 5.572, 0.16], [9.428, 6.737, 0.943], [3.713, 3.769, 9.136], [5.646, 8.061, 7.343], [3.939, 6.018, 7.609], [6.738, 0.122, 0.345], [11.085, 2.182, 5.284], [4.344, 9.812, 4.208], [8.255, 5.781, 2.978], [6.734, 10.057, 3.061], [6.449, 3.449, 9.417], [0.882, 5.951, 1.571], [8.838, 4.509, 9.123], [4.856, 0.703, 2.204], [4.579, 3.367, 1.55], [10.438, 7.519, 9.377], [10.685, 7.519, 3.39], [8.717, 8.7, 4.481], [1.455, 1.192, 7.336], [6.685, 1.342, 7.709]], "Ta": [[10.481, 5.872, 2.474], [7.307, 9.643, 1.147], [9.28, 2.423, 1.495], [5.014, 7.285, 0.703], [6.709, 5.628, 4.214], [4.643, 6.974, 6.132], [0.432, 2.844, 7.101], [8.09, 10.906, 6.999], [4.91, 2.482, 8.606], [1.188, 0.305, 2.937], [5.665, 1.978, 1.156], [1.32, 3.597, 4.177], [0.139, 7.861, 7.747], [4.977, 10.776, 10.354], [8.854, 5.358, 7.247], [10.508, 9.135, 4.422], [6.554, 2.491, 5.791], [2.493, 5.3, 8.629], [2.685, 9.62, 4.989], [10.414, 0.851, 10.121], [6.865, 8.217, 8.812], [2.168, 11.022, 8.402]], "Zr": [[10.087, 8.434, 11.088], [8.282, 2.48, 8.649]]}}, "run_times": ["melt and quench on the learned potential PET-MAD-S 1.6 (with VASP's single points, to correct its pressure), 6 runs (99 to 103 atoms): 3,471 to 6,183 s each on 4 vCPUs (AMD EPYC, Intel Xeon).", "r²SCAN+rVV10 relaxation in VASP, 6 runs (99 to 103 atoms): 347 to 1,355 s each on 16 vCPUs (AMD EPYC, Intel Xeon).", "r²SCAN response to a field in VASP, 4 runs (99 to 103 atoms): 1,469 to 2,525 s each on 16 vCPUs (AMD EPYC).", "r²SCAN+rVV10 force constants in VASP, 4 runs (99 to 103 atoms): 502 to 973 s each on 16 vCPUs (AMD EPYC, Intel Xeon).", "r²SCAN+rVV10 elastic constants in VASP, 6 runs (99 to 103 atoms): 723 to 1,496 s each on 16 vCPUs (AMD EPYC, Intel Xeon).", "HSE06 levels in VASP, 4 runs (99 to 103 atoms): 234 to 315 s each on 16 vCPUs (AMD EPYC, Intel Xeon).", "r²SCAN optical spectrum in VASP, 4 runs (99 to 103 atoms): 503 to 949 s each on 16 vCPUs (AMD EPYC, Intel Xeon)."]}